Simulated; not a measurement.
{"formula": "TaVW14", "space_group": "Cmmm", "property": "Bader charges", "method": {"name": "r²SCAN, with Bader's analysis of the density", "program": "our DFT code", "known_error": "In our tests on over 100 crystals, our DFT code's and VASP's mean charges of an element differed by 0.01 e in the median, and by about 0.3 e at most, in perchlorates, where our DFT code's match a calculation with all the electrons."}, "notes": ["Sites are numbered by element in the order of the structure's list, and are given only where an element's atoms differ by 0.05 e or more.", "A Bader charge is not an oxidation state: in a salt it's usually smaller, and in an alloy it also counts how the atoms share the space.", "Our own script averages the atoms' charges, and gives any maximum of the density on a bond between two like atoms of a non-metal or metalloid to those atoms.", "Electrons between the atoms, as in an electride, count as an atom's unless the density has a maximum there.", "The values leave out spin–orbit coupling."], "values": {"mean_charges_e": {"Ta": 0.76, "V": 0.89, "W": -0.12}, "charges_of_unlike_sites_e": {"W1": 0.02, "W2": 0.0, "W3": -0.32, "W4": -0.02, "W5": -0.08, "W6": -0.17}, "mean_basin_volumes_Å3": {"Ta": 13.9, "V": 10.3, "W": 16.4}}, "structure": {"cell": {"a": 6.327, "b": 8.956, "c": 8.951}, "sites": [["Ta", "2a", 0, 0, 0], ["V", "2b", 0.5, 0, 0], ["W", "2c", 0.5, 0, 0.5], ["W", "2d", 0, 0, 0.5], ["W", "4e", 0.25, 0.25, 0], ["W", "4f", 0.25, 0.25, 0.5], ["W", "8n", 0, 0.2503, 0.2494], ["W", "8o", 0.2525, 0, 0.2507]], "relaxed_in": "r²SCAN", "starting_structure": "a calculated one from the Alexandria database"}, "ground_state": {"method": "r²SCAN", "program": "our DFT code", "energy_above_hull_meV_per_atom": 9, "magnetic_order": "none"}, "run_times": {"this_property": ["Our DFT code, r²SCAN single point with Bader charges (16 atoms, 864 k-points): 54 s on 16 vCPUs (AMD EPYC)."]}}